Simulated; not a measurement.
{"formula": "La6WO12", "space_group": "R-3", "property": "point defect", "of": {"defect": "interstitial W"}, "method": {"name": "HSE06 supercell at one k-point, with the atoms held where r²SCAN left them after a search in PBEsol, and corrected for its size, with a higher spin's energy counted from its closed shell's by a second code", "program": "VASP 6.6.1, with our DFT code for the band gap and the permittivities, our DFT code for the energy of a higher spin against its closed shell, and pydefect 0.10.1 for the correction", "known_error": "This sort of defect wasn't checked systematically, but donors' levels deeper than 0.1 eV were 0.3 eV from measured ones on average, and anion vacancies' 0.5 eV. None of those checks against measurement had a state whose energy was counted from its closed shell's by a second code, as one is here."}, "notes": ["Charges from +6 to 0 were calculated, in a supercell of 57 atoms whose images lie 9.9 Å apart. There, at one mean-value k-point, away from Γ, VASP relaxed 18 defect structures with PBEsol, and then, with r²SCAN, the best at each charge that the defect held. A relaxation stops, often at its first step in the second functional, once it is predicted to gain under 4 meV more in the first or 8 meV in the second, and that gain is counted. One that runs out of steps may have up to 50 meV left. The size correction (after Kumagai and Oba) uses a static permittivity of 20 to 29 by axis.", "The remaining notes are on the crystal's structure and ground state.", "In a wide-gap oxide of Ti, V, Nb, Ta, Mo or W, the gap in r²SCAN is typically 0 to 15% below the measured edge of absorption, by our tests."], "values": {"host_band_gap_eV": 4.57, "stable_charges": [6, 5, 4, 3, 2, 1, 0], "further_charges_may_be_stable": true, "transition_levels": [{"charges": "+6/+5", "above_valence_band_eV": 2.19, "below_conduction_band_eV": 2.38}, {"charges": "+5/+4", "above_valence_band_eV": 2.35, "below_conduction_band_eV": 2.22}, {"charges": "+4/+3", "above_valence_band_eV": 2.99, "below_conduction_band_eV": 1.58}, {"charges": "+3/+2", "above_valence_band_eV": 3.22, "below_conduction_band_eV": 1.35}, {"charges": "+2/+1", "above_valence_band_eV": 3.8, "below_conduction_band_eV": 0.77}, {"charges": "+1/0", "above_valence_band_eV": 3.83, "below_conduction_band_eV": 0.74}]}, "structure": {"cell": {"a": 10.305, "c": 9.935}, "sites": [["La", "18f", 0.0477, 0.7916, 0.6487], ["W", "3a", 0, 0, 0], ["O", "18f", 0.0372, 0.8095, 0.4045], ["O", "18f", 0.04, 0.8649, 0.8937]], "relaxed_in": "r²SCAN", "starting_structure": "a calculated one from the Alexandria database"}, "ground_state": {"method": "r²SCAN", "program": "our DFT code", "energy_above_hull_meV_per_atom": 0, "magnetic_order": "none"}, "notes_on_the_results": {"notes": ["VASP then ran HSE06 on seven of the defect's structures and on the perfect cell, with the atoms held. Those are the states that were stable in r²SCAN or might become so, with any other spin that lay lowest in PBEsol but that neither of the two could hold, and the hybrid hasn't tested any other charge. The valence-band top is the perfect cell's highest level, moved by r²SCAN's step from its k-point to the true top, and the gap of 4.6 eV is HSE06's by our DFT code. These values leave out spin–orbit coupling, which narrows the ground state's gap by 0.10 eV.", "As the Fermi level rises through the gap, the defect's charge goes from +6 to +5, then +4, then +3, then +2, then +1, then 0. (+6/+5) lies 2.19 eV above the valence-band top and 2.38 eV below the conduction-band bottom. (+5/+4) lies 2.35 eV above the valence-band top and 2.22 eV below the conduction-band bottom. (+4/+3) lies 2.99 eV above the valence-band top and 1.58 eV below the conduction-band bottom. (+3/+2) lies 3.22 eV above the valence-band top and 1.35 eV below the conduction-band bottom. (+2/+1) lies 3.80 eV above the valence-band top and 0.77 eV below the conduction-band bottom. (+1/0) lies 3.83 eV above the valence-band top and 0.74 eV below the conduction-band bottom. No negative state was found to be stable in the gap.", "At a charge of +4, it has 6 O at 1.96 to 2.03 Å, and 3 O atoms have moved 1.0 Å towards it. At a charge of +3, with one unpaired electron and 80% of the atoms' spin on one W, it has 6 O at 1.99 to 2.10 Å, and 3 O atoms have moved 0.8 to 0.9 Å towards it. At a charge of +5, with one unpaired electron and 79% of the atoms' spin on one W, it has 6 O at 1.91 to 2.03 Å. At a charge of +2, with two unpaired electrons and 81% of the atoms' spin on one W, it has 6 O at 2.09 to 2.14 Å and 1 W at 2.43 Å, and 3 O atoms have moved 0.8 Å towards it. At a charge of +6, it has 6 O at 1.93 Å.", "Where a closed shell's last filled and first empty orbitals lay close in energy and were at least partly localised, our DFT code relaxed it in r²SCAN both without spin and as a triplet. For the charge of 0, where they lay 0.42 eV apart, the triplet lies 0.31 eV higher than the closed shell once the spread carriers have moved with the band edges (0.10 eV lower before). So the spin at 0 is unsure in r²SCAN. Our DFT code then ran HSE06 on both spins, each held at its own structure in r²SCAN. The higher spin's energy is VASP's for the closed shell plus our DFT code's difference, and its atoms' spins are our DFT code's, by Hirshfeld's partition. In HSE06 the triplet at 0 is 0.34 eV lower than the closed shell, and takes its place. At the closed shell's structure instead, the triplet lies 0.25 eV higher than the closed shell. No state with opposed spins and no net moment was sought.", "Where W has a partly filled d or f shell, its levels are less sure, since its structures and spins come from semilocal functionals, and a hybrid too can misplace such a shell. No run was made at a negative charge, since the search stops where PBEsol shows no level of the defect's own for more electrons, so such a state isn't ruled out. At a charge of +6 the correction for the cell's size is 4.0 eV. It takes the charge as a point, and hasn't been tested here at so high a charge, so what rests on that state is less sure than usual.", "Each charge's spin was chosen at a k-point that splits degenerate levels, and in PBEsol unless another came close there or a triplet was run as above, so a higher one may be the true one. Only its likeliest places were calculated, so a lower one may have been missed. Only the nearest neighbours are listed, so longer bonds may be left out.", "The charges +5, +3 and +1 are stable by 0.11 eV at most, which is within this method's error, so they may not all be stable. In such a compound of W, HSE06's gap may be too wide as well as too narrow, and the levels' depths err with it."]}, "run_times": {"this_property": ["Our DFT code, r²SCAN single point (19 atoms, 54 k-points): 10 s on 4 vCPUs (AMD EPYC).", "Our DFT code, HSE06 single point with band energies (19 atoms, 3×3×3 k-mesh, bands at 3 k-points): 98 s on 16 vCPUs (AMD EPYC).", "Our DFT code, r²SCAN single point with band energies (19 atoms, 81 k-points, bands at 4 k-points): 17 s on 4 vCPUs (AMD EPYC).", "Our DFT code, r²SCAN DFPT Γ-point phonons, permittivity and Born charges with their ground state (19 atoms, 54 k-points, further k-points of its own for the field's response): 55 s on 16 vCPUs (AMD EPYC).", "pydefect, finite-size charge corrections, 28 runs: 2 to 4 s each on 4 vCPUs, summing to 69 s.", "Our DFT code, r²SCAN relaxation of a supercell's atoms, to compare its spins, 2 runs (58 atoms, 1 k-point): 70 s (2 steps) and 11 min (spin-polarised, 12 steps) on 4 vCPUs (Intel Xeon).", "Our DFT code, HSE06 single point of a supercell, to compare its spins, 3 runs (58 atoms, 1 k-point): from 3.3 min to 10 min (spin-polarised) on 4 vCPUs (Intel Xeon), summing to 21 min.", "Its runs, timed or not, include those on the perfect crystal, and the semilocal search for the defect's structures."]}}